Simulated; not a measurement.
{"formula": "CsInBr3", "space_group": "P-1", "property": "refractive index and optical absorption", "method": {"name": "r²SCAN+rVV10 by independent particles, moved to HSE06's gap, without excitons, local fields, phonons or spin–orbit coupling", "program": "dft", "known_error": "In our tests on 54 crystals with direct gaps over 1.2 eV, it missed the refractive index measured below the gap by 3% on average, while Abbe numbers were about a quarter too high, and absorption near the edge was often only half the measured."}, "notes": ["The onsets share the error of HSE06's gap. In our tests on 31 oxides and halides of Zn, Cd, Ga, In, Ge, Sn or Sb, HSE06's gap was nearly always narrower than the measured one, by 0.55 eV on average.", "Coordinates of k are in the reciprocal axes of the conventional cell.", "The remaining notes are on the crystal's structure and ground state.", "The gap of a halide in r²SCAN+rVV10 is typically 25 to 35% too narrow, by our tests."], "structure": {"cell": {"a": 6.074, "b": 7.888, "c": 9.103, "alpha": 103.92, "beta": 95.96, "gamma": 100.98}, "sites": [["Cs", "2i", 0.1865, 0.1774, 0.3235], ["In", "2i", 0.3316, 0.3965, 0.8804], ["Br", "2i", 0.0401, 0.7487, 0.0412], ["Br", "2i", 0.2477, 0.5509, 0.6661], ["Br", "2i", 0.384, 0.1023, 0.6961]], "relaxed_in": "r²SCAN+rVV10", "starting_structure": "a calculated one from the Alexandria database"}, "values": {"refractive_index_at_long_wavelengths": 1.81, "electronic_permittivity": 3.28, "refractive_index_at_589_nm": 1.88, "refractive_index_at_589_nm_by_polarisation": {"at 29° from b": 1.83, "at 39° from c": 1.84, "at 53° from c": 1.95}, "birefringence_at_long_wavelengths": 0.072, "birefringence_at_589_nm": 0.114, "abbe_number": 16, "onset_of_direct_absorption_at_1_per_μm_eV": 3.76, "onset_above_band_gap_eV": 0.09, "onset_of_direct_absorption_at_10_per_μm_eV": 3.85, "direct_absorption_at_589_nm_per_μm": 0, "efficiency_of_an_ideal_solar_cell_0.5_μm_thick_by_direct_absorption_percent": 0.3}, "ground_state": {"method": "r²SCAN+rVV10", "program": "dft", "energy_above_hull_meV_per_atom": 32, "magnetic_order": "none"}, "notes_on_the_results": {"notes": ["Every transition is moved up by 0.56 eV, which makes the least direct gap 3.76 eV, as in HSE06. The band gap in HSE06 is 3.67 eV, and without phonons nothing is absorbed between the two.", "The transition across r²SCAN+rVV10's least direct gap, at the zone-boundary point k = (0, 0, 0.5), is allowed: its Kane energy 2|p|²/m is 2.06 eV, as a mean over polarisations.", "Some polarisation reaches 1 per μm at 3.76 eV, and at 4.35 eV all of them do, a spread of 0.58 eV. The first polarisation lies at 51° from c and the last at 29° from c, 79° apart.", "Up to 11 eV, the mean ε₂, smoothed by 0.1 eV, has 5 peaks, of which the lowest in energy and the most prominent are 3.4 at 4.1 eV, 3.3 at 6.1 eV, 3.4 at 7.6 eV and 3.3 at 8.5 eV.", "The remaining notes are on the crystal's structure and ground state.", "Another structure of this formula, one built by analogy with a form of KInBr₃, in space group P-3, lies 23 meV per atom below the crystal."]}, "run_times": {"this_property": ["HSE06 single point with band energies (10 atoms, 18 k-points, bands at 6 k-points): 15 s on 16 vCPUs (Intel Xeon).", "r²SCAN+rVV10 single point with independent-particle optics (10 atoms, 60 k-points, 112 bands, k·p interpolation between the k-points): 42 s on 16 vCPUs (Intel Xeon).", "r²SCAN+rVV10 single point with independent-particle optics (10 atoms, 60 k-points, 1 k-point for the optics, 27 empty bands): 26 s on 16 vCPUs (Intel Xeon).", "Together these used 22 vCPU-minutes."]}}